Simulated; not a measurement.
{"formula": "K2Mn(SO4)2·2H2O", "space_group": "P-1", "property": "relaxed structure and ground state", "method": {"name": "MS2", "program": "VASP 6.6.1", "in_general": "The crystal is relaxed with density functional theory in VASP, a plane-wave PAW code, using MS2, a meta-GGA functional, with spin. DFT starts from a learned potential's guess (PET-MAD or PET-OMat) where that lies near the starting structure, and from the starting structure too where the guess goes far. A few collinear magnetic orders are tried wherever a moment survives, and the relaxation keeps the starting symmetry unless such an order lowers it. All this is at 0 K, for perfectly ordered crystals, without zero-point energy, spin–orbit coupling, a Hubbard U or long-range dispersion forces. VASP gives the energies, forces and stresses, and our own optimiser moves the atoms and the cell, with the stress corrected for the finite cutoff. In our tests, runs on one structure settled in states up to 0.17 eV per atom apart, and volumes were up to 8% too small."}, "caution": "Some of these results are doubtful; see the notes after them.", "structure": {"cell": {"a": 6.565, "b": 7.364, "c": 10.722, "alpha": 72.6, "beta": 73.67, "gamma": 69.56}, "sites": [["K", "2i", 0.2098, 0.2486, 0.1017], ["K", "2i", 0.2659, 0.7348, 0.4293], ["Mn", "2i", 0.2456, 0.0293, 0.7497], ["H", "2i", 0.1582, 0.4267, 0.7165], ["H", "2i", 0.2675, 0.656, 0.8634], ["H", "2i", 0.3727, 0.6737, 0.7113], ["H", "2i", 0.3576, 0.3313, 0.7933], ["S", "2i", 0.2562, 0.7773, 0.0747], ["S", "2i", 0.2664, 0.2258, 0.4152], ["O", "2i", 0.0719, 0.3633, 0.3613], ["O", "2i", 0.1108, 0.8778, 0.1844], ["O", "2i", 0.1443, 0.6592, 0.0437], ["O", "2i", 0.1895, 0.105, 0.5482], ["O", "2i", 0.2379, 0.7246, 0.7744], ["O", "2i", 0.2909, 0.3153, 0.7278], ["O", "2i", 0.3061, 0.9345, 0.9548], ["O", "2i", 0.3954, 0.0861, 0.3244], ["O", "2i", 0.4101, 0.3335, 0.4266], ["O", "2i", 0.466, 0.6506, 0.1169]], "relaxed_in": "MS2", "starting_structure": "a measured one from the Crystallography Open Database", "before_relaxation": {"space_group": "P-1", "cell": {"a": 6.574, "b": 7.332, "c": 10.7, "alpha": 72.89, "beta": 73.91, "gamma": 69.77}, "sites": [["K", "2i", 0.2094, 0.2512, 0.0997], ["K", "2i", 0.265, 0.734, 0.4267], ["Mn", "2i", 0.2475, 0.0274, 0.7495], ["H", "2i", 0.181, 0.409, 0.7205], ["H", "2i", 0.271, 0.668, 0.841], ["H", "2i", 0.335, 0.685, 0.718], ["H", "2i", 0.337, 0.327, 0.7836], ["S", "2i", 0.254, 0.7761, 0.0755], ["S", "2i", 0.2665, 0.2269, 0.4162], ["O", "2i", 0.0743, 0.3671, 0.363], ["O", "2i", 0.1087, 0.8808, 0.1824], ["O", "2i", 0.1417, 0.6583, 0.0441], ["O", "2i", 0.1894, 0.1053, 0.5476], ["O", "2i", 0.238, 0.7229, 0.7717], ["O", "2i", 0.2877, 0.3141, 0.7306], ["O", "2i", 0.3091, 0.9291, 0.9554], ["O", "2i", 0.3931, 0.089, 0.3244], ["O", "2i", 0.412, 0.3316, 0.4296], ["O", "2i", 0.4595, 0.6484, 0.1208]]}}, "values": {"volume_Å3_per_atom": 11.96, "density_g_per_cm3": 2.64, "formation_energy_eV_per_atom": -1.515, "band_gap_eV": 3.64, "least_direct_gap_eV": 3.64, "magnetic_order": "antiferromagnetic", "net_spin_moment_μB_per_formula_unit": 0.0, "largest_atomic_spin_moment_μB": 4.24}, "measured": ["Measured at an unlisted temperature: a = 6.574 Å, b = 7.332 Å, c = 10.700 Å, α = 72.89°, β = 73.91° and γ = 69.77° (Zeitschrift für Kristallographie 217, 242, 2002; COD 8103745). The relaxed volume is 0.2% larger. In the measured cell, the relaxed fractional coordinates put every atom but H within 0.06 Å of its measured place, and every H within 0.23 Å. A measured place of H is often rough, above all where it was found with X-rays, which hardly see H and put it too near the atom that it is bonded to."], "notes_on_the_results": {"notes": ["Relaxed K₂Mn(SO₄)₂·2H₂O: space group P-1, 38 atoms in the primitive cell, 11.96 Å³ per atom, 2.64 g/cm³", "Neighbours: K1 has 9 O at 2.74 to 2.97 Å. K2 has 8 O at 2.77 to 3.17 Å [1 more O at 3.40 Å]. Mn has 6 O (2 at 2.16, 1 at 2.17 and 3 at 2.20 Å) [MnO₆ octahedron, angles 85 to 96°]. H1, H2 and H4 have 1 O at 0.97 to 0.98 Å, and face 1 O at 1.76 to 1.92 Å (O–H···O 141 to 167°). H3 has 1 O at 0.98 Å, and faces 1 O at 1.74 Å (O–H···O 161°). S1 and S2 have 4 O at 1.47 to 1.50 Å. O1, O3 and O9 have 1 S at 1.47 to 1.48 Å and 2 K at 2.78 to 2.95 Å. O2, O7 and O8 have 1 S at 1.50 Å, 1 Mn at 2.16 to 2.20 Å (S–O–Mn 132 to 135°) and 2 K at 2.74 to 2.97 Å. O4 has 1 S at 1.49 Å, 1 Mn at 2.17 Å (S–O–Mn 138°) and 2 K at 2.77 and 3.17 Å. O5 and O6 have 2 H at 0.97 to 0.98 Å (106 to 108° apart), 1 Mn at 2.16 to 2.20 Å and 1 K at 2.83 to 2.88 Å. O10 has 1 S at 1.47 Å and 1 K at 2.80 Å. The shortest K–S distance is 3.37 Å, K–Mn 3.91 Å and K–K 3.97 Å.", "DFT ends in this structure both from the starting structure and from a learned potential's guess.", "Formation energy: −1.515 eV per atom, from bcc K (space group Im-3m), antiferromagnetic distorted δ-Mn (space group I4/mmm, not its usual form), H₂ molecules, orthorhombic S₈ (space group Fddd) and O₂ molecules.", "Magnetism: antiferromagnetic, with no net moment. Spins are opposed in all of the Mn–Mn pairs at 5.41 Å and in all at 5.51 Å. The spins form alternating (001) layers, 5.0 Å apart. The moments within atomic spheres, whose radii are about 0.4 of each atom's shortest bond and so grow with it, are Mn ±4.24 μB.", "This is the lowest state found from 11 collinear starts. On the structure relaxed from parallel spins, rougher runs with fewer k-points give the states these energies in meV per Mn, by the share of Mn–Mn pairs that are opposed: none at 5.41 Å, all at 5.51 Å, none at 6.57 Å and none at 7.36 Å, −8.1; all at 5.41 Å, none at 5.51 Å, none at 6.57 Å and none at 7.36 Å, −8.0; this order (all at 5.41 Å, all at 5.51 Å, none at 6.57 Å and none at 7.36 Å), −3.6; all at 5.41 Å, all at 5.51 Å, all at 6.57 Å and none at 7.36 Å, −1.5; parallel, 0. With the full k-points, and relaxed only where that promised a gain, this state lies 3.5 meV per Mn below parallel spins. Relaxing this order promised next to no gain, so its structure is the one to which the parallel start relaxed. The order that is lowest in the list has no final run to set against this one, so the pattern of the opposed spins is in doubt. The list leaves out further states, from +3.0 up.", "Band gap (MS2): 3.64 eV, direct, at the zone-boundary point k = (0.5, 0.5, 0). The conduction bands are as low at the zone-boundary point k = (0.5, 0.5, 0.5), to within 0.01 eV. Here k is in the reciprocal axes of the conventional cell."], "on_the_method": {"caveats": ["Relaxing this order promised next to no gain, so its structure is the one to which the parallel start relaxed. The order that is lowest in the list has no final run to set against this one, so the pattern of the opposed spins is in doubt."]}}, "run_times": {"this_calculation": ["The learned potential PET-OMat, first guess at the structure, which DFT may not use (38 atoms): 15 s on 4 vCPUs (Intel Xeon).", "VASP, MS2 single point, 20 runs (spin-polarised): from 5.2 min (38 atoms, 12 k-points, light settings) to 88 min (76 atoms, 9 k-points, light settings) on 16 vCPUs, summing to 8.4 h.", "VASP, MS2 single point, 2 runs (76 atoms, 24 k-points, spin-polarised): 73 min to 2.0 h each on 32 vCPUs (AMD EPYC).", "The learned potential PET-OMat, finite-difference Hessian to precondition DFT's relaxation, 2 runs (38 atoms): 26 to 27 s each on 4 vCPUs (AMD EPYC).", "VASP, MS2 relaxation, 2 runs (38 atoms, 12 k-points, spin-polarised): 56 min (9 steps) and 1.7 h (19 steps) on 32 vCPUs (AMD EPYC).", "VASP, MS2 single point with band energies (38 atoms, 48 k-points, bands at 168 k-points, spin-polarised): 1.9 h on 32 vCPUs (AMD EPYC).", "Together these used 383 vCPU-hours."]}}